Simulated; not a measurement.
{"formula": "MnNi6Zn", "space_group": "P4/mmm", "property": "magnetic ground state among collinear orders", "method": {"name": "r²SCAN", "program": "dft", "known_error": "On metals of V to Ni other than oxides and halides in our tests, it told rightly whether a magnet has a net moment or is an antiferromagnet in 82 of 96, made strong magnets' net moments 14% too large on average, and gave moments to 13 of 22 that have no magnetic order. Its competing phases and elements may have used any of our builds. Put on one zero, their energies agreed within 0.13 meV per atom in nine of ten, but about one magnetic run in fifty ended in another state."}, "notes": ["The moments are spins alone, and a site's is that within a sphere whose radius is about 0.4 of its atom's shortest bond.", "A label such as Ni1 counts that element's sites, in the structure's order.", "Moments that are too large can reverse the polarisation's sign, as they do in iron.", "In our tests r²SCAN made most magnetic metals' net moments too large, a few by over half. A weak moment can be several times too large, and even a large one may not be real."], "caution": "Some of these results are doubtful; see the notes after them.", "values": {"magnetic_order": "ferromagnetic", "kind_of_order_is_decided_in_this_method": true, "net_moment_μB_per_formula_unit": 6.66, "magnetisation_T": 0.88, "site_moments_μB": {"Mn": 3.48, "Ni1": 0.6, "Ni2": 0.6, "Zn": -0.04}, "spin_polarisation_at_fermi_level_percent": -40, "list_of_orders": [{"order": "parallel spins", "energy_meV_per_magnetic_atom": 0}, {"order": "spins opposed in none of the Mn–Mn pairs at 3.52 Å and 1/4 at 5.01 Å", "energy_meV_per_magnetic_atom": 17.6}, {"order": "spins opposed in none of the Mn–Mn pairs at 3.52 Å and half at 5.01 Å", "energy_meV_per_magnetic_atom": 40}, {"order": "spins opposed in all of the Mn–Mn pairs at 3.52 Å and all at 5.01 Å", "energy_meV_per_magnetic_atom": 50}]}, "structure": {"cell": {"a": 5.014, "c": 3.519}, "sites": [["Mn", "1a", 0, 0, 0], ["Ni", "2f", 0, 0.5, 0], ["Ni", "4k", 0.2507, 0.2507, 0.5], ["Zn", "1c", 0.5, 0.5, 0]], "relaxed_in": "r²SCAN", "starting_structure": "a calculated one from the Alexandria database"}, "ground_state": {"method": "r²SCAN", "program": "dft", "energy_above_hull_meV_per_atom": 14}, "notes_on_the_results": {"notes": ["By their coarse meshes of k-points, the list's energies can be several meV off.", "The polarisation is averaged over about 0.1 eV, and is negative since it favours the minority spin.", "This is the lowest state found from nine collinear starts. The list's distances and energies, per Mn or Ni atom, are from rougher runs with fewer k-points, on the structure relaxed from parallel spins. With the two compared states relaxed and with the full k-points, the best other state of short period (spins opposed in none of the pairs at 3.52 Å and half at 5.01 Å) lies 39 meV per Mn or Ni atom higher. An order that turns over less often, as with two layers up and two down, or unevenly, as with one spin in four, lies closer to parallel spins, at +16.0 meV per Mn or Ni atom with the full k-points, but isn't counted as the best other state. The list leaves out further states, from +61 up."]}}